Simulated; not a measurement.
{"formula": "CsPbI2Br", "space_group": "Pnma", "property": "relaxed structure and ground state", "method": {"name": "BLYP", "program": "dft", "in_general": "The crystal is relaxed with density functional theory in a plane-wave PAW code, using BLYP, a GGA functional, with spin. DFT starts from a learned potential's guess (PET-MAD or PET-OMat) where that lies near the starting structure, and from the starting structure too where the guess goes far. A few collinear magnetic orders are tried wherever a moment survives, and the relaxation keeps the starting symmetry unless such an order lowers it. All this is at 0 K, for perfectly ordered crystals, without zero-point energy, spin–orbit coupling, a Hubbard U or long-range dispersion forces.", "caveats": ["Spin–orbit coupling, which is left out, may narrow this gap. In our tests on 186 insulators with lead, pooled over methods from PBE and r²SCAN to hybrids and G₀W₀, it took 0.3 eV off the gap in the median, and up to 1.4.", "The real perovskite has I and Br mixed. This is an ordered model of it."]}, "values": {"volume_Å3_per_atom": 50.99, "density_g_per_cm3": 4.39, "formation_energy_eV_per_atom": -1.201, "band_gap_eV": 2.05, "least_direct_gap_eV": 2.05, "magnetic_order": "none"}, "structure": {"cell": {"a": 9.335, "b": 12.123, "c": 9.011}, "sites": [["Cs", "4c", 0.0717, 0.25, 0.5093], ["Pb", "4a", 0, 0, 0], ["I", "8d", 0.2061, 0.5449, 0.7031], ["Br", "4c", 0.4752, 0.25, 0.5827]], "relaxed_in": "BLYP", "starting_structure": "a guess, made by putting Br on a third of the I sites of the black orthorhombic CsPbI3 from the Crystallography Open Database", "before_relaxation": {"space_group": "Pnma", "cell": {"a": 8.708, "b": 12.264, "c": 8.427}, "sites": [["Cs", "4c", 0.0616, 0.25, 0.4799], ["Pb", "4a", 0, 0, 0], ["I", "8d", 0.1987, 0.5327, 0.6955], ["Br", "4c", 0.497, 0.25, 0.5646]]}}, "notes_on_the_results": {"notes": ["Relaxed CsPbI₂Br: space group Pnma, 20 atoms in the primitive cell, 50.99 Å³ per atom, 4.39 g/cm³", "Neighbours: Cs has 2 Br at 3.79 and 3.82 Å and 6 I (2 at 4.07, 2 at 4.17 and 2 at 4.25 Å). Pb has 2 Br at 3.13 Å and 4 I at 3.34 Å [PbBr₂I₄ octahedron]. I has 2 Pb at 3.34 Å (152° apart) and 3 Cs (1 at 4.07, 1 at 4.17 and 1 at 4.25 Å). Br has 2 Pb at 3.13 Å (151° apart) and 2 Cs at 3.79 and 3.82 Å.", "DFT ends in this structure both from the starting structure and from a learned potential's guess.", "Formation energy: −1.201 eV per atom, from bcc Cs (space group Im-3m), fcc Pb (space group Fm-3m), solid I₂ (space group Cmce) and solid Br₂ (space group Cmce).", "Magnetism: no moments survive from a start with parallel spins.", "Band gap (BLYP): 2.05 eV, direct, at Γ. Spin–orbit coupling, which is left out, may narrow this gap. In our tests on 186 insulators with lead, pooled over methods from PBE and r²SCAN to hybrids and G₀W₀, it took 0.3 eV off the gap in the median, and up to 1.4."]}, "run_times": {"this_calculation": ["The learned potential PET-MAD, first guess at the structure, which DFT may not use (20 atoms): 11 s on 4 vCPUs (AMD EPYC).", "BLYP single point, 2 runs (20 atoms, 18 k-points, spin-polarised): 32 s each on 4 vCPUs (AMD EPYC).", "BLYP relaxation, 2 runs (20 atoms): 16 s (36 k-points, 2 steps) and 27 s (18 k-points, 6 steps) on 16 vCPUs.", "BLYP relaxation, 2 runs (20 atoms, 8 k-points): 15 s (2 steps) and 28 s (5 steps) on 4 vCPUs (AMD EPYC).", "BLYP single point with band energies (20 atoms, 12 k-points, bands at 47 k-points): 17 s on 16 vCPUs (AMD EPYC).", "BLYP single point with band energies (20 atoms, 12 k-points, bands at 4 k-points): 16 s on 4 vCPUs (AMD EPYC).", "Together these used 25 vCPU-minutes."]}}